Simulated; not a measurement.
{"formula": "RbLiTeO4", "space_group": "I-4", "property": "effective masses", "method": {"name": "r²SCAN without spin–orbit coupling or phonons, as the bare bands' conductivity masses, averaged over each edge's carriers at 300 K", "program": "The DFT code and BoltzTraP2 26.3.1", "known_error": "We have no test on bands as narrow as its holes', whose masses depend strongly on the functional, and whose real carriers often hop as small polarons, while in our tests the electrons' masses of 12 semiconductors were 8% off HSE06's."}, "notes": ["A carrier's mass is the harmonic mean over directions.", "The distance to the next band is the least at one k-point, among the states within 0.1 eV of the edge.", "The remaining notes are on the crystal's structure and ground state.", "The gap in r²SCAN is typically 20 to 30% too narrow, by our tests."], "values": {"electron_mass_mₑ": 0.73, "electron_masses_by_direction_mₑ": {"in the ab plane": 0.77, "along c": 0.65}, "electron_density_of_states_mass_mₑ": 0.71, "effective_density_of_conduction_states_at_300_K_per_cm3": 1.5e+19, "conduction_bottom_at": "Γ", "distance_to_the_next_conduction_band_eV": 4.25, "hole_mass_mₑ": 11, "hole_masses_by_direction_mₑ": {"in the ab plane": 9.6, "along c": 18}, "hole_density_of_states_mass_mₑ": 16, "effective_density_of_valence_states_at_300_K_per_cm3": 1.6e+21, "valence_top_at": "Γ", "distance_to_the_next_valence_band_eV": 0.0}, "structure": {"cell": {"a": 5.806, "c": 7.679}, "sites": [["Rb", "2a", 0, 0, 0], ["Li", "2c", 0, 0.5, 0.25], ["Te", "2b", 0, 0, 0.5], ["O", "8g", 0.1187, 0.2271, 0.3636]], "relaxed_in": "r²SCAN", "starting_structure": "a calculated one from the Alexandria database"}, "ground_state": {"method": "r²SCAN", "program": "dft", "energy_above_hull_meV_per_atom": 39, "magnetic_order": "none"}, "notes_on_the_results": {"notes": ["Two bands meet at the valence top, to within 5 meV."]}, "run_times": {"this_property": ["r²SCAN single point with band energies, 2 runs (7 atoms, 4×4×4 k-mesh): 12 s (bands at 60 k-points) and 12 s (bands at 92 k-points) on 4 vCPUs (Intel Xeon).", "r²SCAN single point with band energies, 3 runs (7 atoms, 4×4×4 k-mesh): from 4 s to 12 s (both of those: bands at 320 k-points) on 16 vCPUs, summing to 22 s.", "BoltzTraP2, band interpolation and Boltzmann transport (7 atoms, 7 bands, 408 irreducible k-points): 6 s on 4 vCPUs (AMD EPYC).", "Together these used 7.9 vCPU-minutes."]}}